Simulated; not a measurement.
{"formula": "KLaS2", "space_group": "R-3m", "property": "point defect", "of": {"defect": "P on S's site"}, "method": {"name": "r²SCAN+rVV10 supercell at one k-point, searched from several starting structures in PBEsol, corrected for its size, and set against HSE06's band edges", "program": "VASP 6.6.1, with our DFT code for the band edges and the permittivity, and pydefect 0.10.1 for the correction", "known_error": "Twenty-four acceptors' levels were 0.26 eV from measured ones on average, and mostly too deep, and localised holes were up to 0.8 eV too deep; formation energies were 0.5 eV off for Schottky and Frenkel pairs, nearly all in halides, and a like calculation of neutral oxygen vacancies was 0.8 eV off."}, "notes": ["Charges from +3 to −1 were calculated, in a supercell of 48 atoms whose images lie 11.5 Å apart. There, at one mean-value k-point, away from Γ, VASP relaxed 23 defect structures with PBEsol, and then, with r²SCAN+rVV10, the best at each charge that the defect held. A relaxation stops, often at its first step in the second functional, once it is predicted to gain under 4 meV more in the first or 8 meV in the second, and that gain is counted. One that runs out of steps may have up to 50 meV left. The size correction (after Kumagai and Oba) uses a static permittivity of 7.2 to 13.9 by axis.", "The remaining notes are on the crystal's structure and ground state.", "The gap in r²SCAN+rVV10 is typically 20 to 30% too narrow, by our tests."], "caution": "Some of these results are doubtful; see the notes after them.", "values": {"host_band_gap_eV": 3.49, "stable_charges": null, "transition_levels": [{"charges": "+3/+1", "above_valence_band_eV": null, "below_conduction_band_eV": null}, {"charges": "+1/0", "above_valence_band_eV": null, "below_conduction_band_eV": null}, {"charges": "0/-1", "above_valence_band_eV": 1.75, "below_conduction_band_eV": 1.74, "kind": "hole localised at the defect"}], "formation_energy_with_fermi_level_at_valence_band_top_eV": {"+3": -1.32, "+2": -0.36, "+1": null, "0": 1.3, "-1": 3.05}, "formation_energy_with_fermi_level_in_mid_gap_eV": null, "growth_for_these_energies": {"favours_the_defect": "most", "chemical_potentials_from_elements_at_0_K_eV": {"P": -0.5, "S": -2.52}, "in_equilibrium_with": ["solid K₂S from the Materials Project", "solid K₂P₃ from the Materials Project", "solid LaP from the Materials Project"]}, "unpaired_electrons": {"+3": 0, "0": 1, "-1": 0}, "capture_of_a_carrier": {"charge_before": 0, "captures": "electron", "zero_phonon_line_eV": 1.73, "relaxation_energy_eV": 0.49, "mean_phonon_energy_meV": 26, "huang_rhys_factor": 18.7, "classical_barrier_to_nonradiative_capture_eV": 0.79, "emission_peak_if_radiative_eV": 1.24, "emission_width_at_300_K_eV": 0.39}}, "structure": {"cell": {"a": 4.273, "c": 21.747}, "sites": [["K", "3a", 0, 0, 0], ["La", "3b", 0, 0, 0.5], ["S", "6c", 0, 0, 0.2374]], "relaxed_in": "r²SCAN+rVV10", "starting_structure": "a measured one from the Crystallography Open Database"}, "ground_state": {"method": "r²SCAN+rVV10", "program": "our DFT code", "energy_above_hull_meV_per_atom": 0, "magnetic_order": "none"}, "notes_on_the_results": {"notes": ["Aligned by the mean electrostatic potential, HSE06's valence-band top lies 0.34 eV below r²SCAN+rVV10's, and its conduction-band bottom 0.20 eV above r²SCAN+rVV10's, whose gap is 2.95 eV with the supercell's settings. Unless it is said below, a deep level stays put while those edges move, so its depth changes by that edge's shift.", "The level (+1/0) isn't given: a further electron may well be held like the one before it, but this method can't show how deeply. At the level (0/−1) the hole is localised on a single P (one with 3 K and 3 La neighbours). Its energy is taken from the orbital that it empties, in the distorted cell with that orbital filled, since r²SCAN would spread it out, and moves with the valence-band top from r²SCAN to HSE06.", "At a charge of −1, it has 3 La at 2.84 Å and 3 K at 3.23 Å, where S had 3 La at 2.91 Å and 3 K at 3.23 Å. At a charge of +3, it has 2 S at 2.16 Å and 3 La at 2.74 to 3.04 Å, where S had 3 La at 2.91 Å and 3 K at 3.23 Å (of which 3 K are now 4.40 to 4.91 Å away), and lies 1.7 Å off the site, and one La atom has moved 0.8 Å away from the defect's site. At a charge of 0 the defect has the localised hole. 54% of its orbital is on one P, with 20% in all on two La nearby. The P's 3 bonds to La, of 2.84 Å, lengthen by between 0.08 and 0.14 Å, and its 3 bonds to K, of 3.23 Å, lengthen by 0.02 Å.", "At a charge of 0 the defect can capture an electron from the conduction-band bottom, which frees 1.73 eV. The atoms then move, by 2.2 amu^½ Å in mass-weighted distance, and give 0.49 eV to phonons, so the emission peaks at 1.24 eV. Of that relaxation, 0.24 eV is the correction for the cell's size, mostly for the ions' polarisation beyond it. The motion and its forces are only those within the cell. By the forces that set off that motion, the phonons' mean energy is 26 meV, and so the Huang–Rhys factor is 19. That makes the band 0.27 eV wide at half its height in the cold, and 0.39 eV at 300 K. The two states' parabolas cross 0.79 eV up, which is the classical barrier to capture without light. Any error in HSE06's gap passes into these energies. Stiff modes rule the phonons' mean energy, so the Huang–Rhys factor is a lower bound. In our tests in GaN, this method's emission peaks were 0.15 to 0.9 eV too low.", "Much of the conduction-band bottom lies on La, whose 4f levels r²SCAN+rVV10 misplaces, so the defect's levels are less sure than usual.", "These further numbers aren't settled. A state at a charge of +1 isn't counted, since this method can't put a further, loosely held hole on the same footing as the trapped first one. If it is counted, then by r²SCAN+rVV10's own states, at +3, +2, +1, 0 and −1, without the trapped one, (+3/0) lies 0.94 eV above the valence-band top, and the metastable (+2/+1) lies 0.98 eV above the valence-band top.", "There is only a bound on the energy at a charge of +1, so the levels on either side aren't settled, and nor is the energy in mid-gap. By this method a hole also traps itself in the perfect crystal, by 0.17 eV, so no more than the rest of its depth binds it to the defect.", "These numbers aren't settled, and are only for information. The charges that came out stable are +3, 0 and −1. With the Fermi level at the valence-band top, the formation energy came out at 2.87 eV or less at a charge of +1. A bound isn't a run's energy, but that of the next charge with a weakly bound carrier added. Counted from the valence-band top, the runs put the level (+3/0) at 0.88 eV. In mid-gap the formation energy came out at 1.30 eV.", "With the Fermi level less than 0.44 eV above the valence-band top, or less than 0.43 eV below the conduction-band bottom, its energy is below zero, so it would form until it had pushed the Fermi level back.", "Only the nearest neighbours are listed, so longer bonds may be left out. HSE06 often makes so wide a gap too narrow, by a few tenths of an eV or, in the widest, by over 2 eV, so levels may lie further from one edge or both than is given, and one just inside the true gap may be missed. The edges' error also passes into the formation energies of charged states, and of those with a shallow or localised carrier."]}, "run_times": {"this_property": ["Our DFT code, r²SCAN single point, 2 runs (4 atoms): 4 s (108 k-points) and 5 s (392 k-points) on 4 vCPUs (AMD EPYC).", "Our DFT code, r²SCAN single point with band energies, 2 runs (4 atoms, 108 k-points): 5 s (bands at 68 k-points) and 6 s (bands at 8 k-points) on 4 vCPUs (AMD EPYC).", "Our DFT code, HSE06 single point with band energies (4 atoms, 108 k-points, bands at 1 k-point): 20 s on 16 vCPUs (Intel Xeon).", "Our DFT code, r²SCAN single point with band energies (4 atoms, 196 k-points, bands at 4 k-points): 5 s on 4 vCPUs (Intel Xeon).", "Our DFT code, r²SCAN DFPT Γ-point phonons, permittivity and Born charges with their ground state (4 atoms, 108 k-points, further k-points of its own for the field's response): 33 s on 4 vCPUs (Intel Xeon).", "pydefect, finite-size charge corrections, 30 runs: 2 to 4 s each on 4 vCPUs, summing to 79 s.", "Its runs, timed or not, include those on the perfect crystal, and any on an element, but not those behind its hull of competing phases."]}}